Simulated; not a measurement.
{"formula": "SnSiTe3", "space_group": "C2/m", "property": "electric field gradients and quadrupole couplings", "method": {"name": "r²SCAN+rVV10", "program": "dft", "known_error": "In our tests on 74 crystals, 83 quadrupole couplings of various elements lay typically 10% from the measured ones, and within 25% four times in five, though small ones can be far off."}, "notes": ["The gradients are for atoms at rest. Vzz is the tensor's principal value of largest size. A site's number counts its element's sites in the structure's order.", "Spin–orbit coupling is left out, which can move the gradients at and beside Sn and Te. In our tests it moved some heavy elements' by next to nothing, and Bi's in Bi₂Se₃ by over half."], "caution": "Some of these results are doubtful; see the notes after them.", "values": {"sites": {"Sn": {"Vzz_1e21_V_per_m2": 10.4, "asymmetry": 0.92}, "Si": {"Vzz_1e21_V_per_m2": -1.19, "asymmetry": 0.96, "Vzz_axis": "along c"}, "Te1": {"Vzz_1e21_V_per_m2": -52.3, "asymmetry": 0.44}, "Te2": {"Vzz_1e21_V_per_m2": -10.1, "asymmetry": 0.37}, "Te3": {"Vzz_1e21_V_per_m2": -60.2, "asymmetry": 0.44}}}, "structure": {"cell": {"a": 21.13, "b": 4.124, "c": 7.802, "beta": 96.01}, "sites": [["Sn", "4i", 0.2427, 0, 0.2176], ["Si", "4i", 0.4249, 0, 0.4742], ["Te", "4i", 0.1515, 0, 0.5551], ["Te", "4i", 0.3381, 0, 0.9496], ["Te", "4i", 0.4977, 0, 0.7503]], "relaxed_in": "r²SCAN+rVV10", "starting_structure": "a calculated one from the Alexandria database"}, "ground_state": {"method": "r²SCAN+rVV10", "program": "dft", "energy_above_hull_meV_per_atom": 92, "magnetic_order": "none"}, "notes_on_the_results": {"notes": ["By Löwdin's projections, Si's p orbital along the axis of Vzz holds 0.84 electrons, and the two across it 0.82 each on average. These counts move charge from anions to cations, so they compare only between sites with like neighbours, and to about 0.03 electron. In our tests an imbalance of under 0.2 electron followed the gradient poorly.", "Where the asymmetry is near 1, Vzz's sign and axis say little.", "The remaining notes are on the crystal's structure and ground state.", "The crystal lies 92 meV per atom above another structure of this formula, one from OQMD in space group P-31m.", "In r²SCAN+rVV10, a gap as narrow as this crystal's is often half the real one, or less."]}, "run_times": {"this_property": ["r²SCAN+rVV10 single point with electric field gradients (10 atoms, 135 k-points): 12 s on 16 vCPUs (AMD EPYC).", "r²SCAN+rVV10 single point (10 atoms, 135 k-points): 13 s on 16 vCPUs (AMD EPYC).", "Together these used 6.7 vCPU-minutes."]}}